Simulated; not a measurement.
{"formula": "Ti4VO8", "space_group": "P1", "property": "altermagnetism and spin splitting", "method": {"name": "r²SCAN+U (U = 1.4 eV on Ti and 1 eV on V)", "program": "dft", "known_error": "Its classing of a given order agreed with a second analysis for all 137 antiferromagnets in our tests, so it is as sure as the calculated order and structure."}, "notes": ["These values belong to the calculated collinear order, which may well not be the real one, and another order would have others.", "The remaining notes are on the crystal's structure and ground state.", "In our tests on oxides, the gap in r²SCAN with a U missed measured ones by 0.5 eV on average, and was about as often too wide as too narrow.", "r²SCAN+U can choose the wrong magnetic order, or give one to a crystal that really has none.", "With a U, an order of the d orbitals can distort a crystal far more than it really does."], "values": {"is_altermagnet": false, "largest_spin_moment_within_a_sphere_μB": 1.87}, "structure": {"cell": {"a": 5.871, "b": 5.909, "c": 5.96, "alpha": 119.55, "beta": 118.81, "gamma": 90.3}, "sites": [["Ti", "1a", 0, 0, 0], ["Ti", "1a", 0.0239, 0.5285, 0.4903], ["Ti", "1a", 0.0529, 0.4919, 0.9843], ["Ti", "1a", 0.527, 0.0202, 0.4913], ["V", "1a", 0.5267, 0.508, 0.4905], ["O", "1a", 0.2498, 0.7675, 0.9913], ["O", "1a", 0.2534, 0.265, 0.0119], ["O", "1a", 0.2572, 0.7302, 0.4489], ["O", "1a", 0.2639, 0.2435, 0.4523], ["O", "1a", 0.7811, 0.7896, 0.5353], ["O", "1a", 0.798, 0.7412, 0.9685], ["O", "1a", 0.801, 0.2665, 0.9911], ["O", "1a", 0.8027, 0.296, 0.5287]], "relaxed_in": "r²SCAN+U (U = 1.4 eV on Ti and 1 eV on V)", "starting_structure": "a calculated one from the Alexandria database"}, "ground_state": {"method": "r²SCAN+U", "program": "dft", "energy_above_hull_meV_per_atom": 152, "magnetic_order": "antiferromagnetic"}, "notes_on_the_results": {"notes": ["In the calculated order, spins are parallel out to 2.92 Å, and opposed in all of the Ti2–V pairs at 2.95 Å and in all of the Ti4–V pairs at 3.02 Å. An element's sites are numbered as they come in the structure. The real crystal's pattern can be another.", "It isn't an altermagnet, since a translation takes one spin's atoms to the other's, which makes the two spins' bands the same at every k-point. None of the orders that were searched is one.", "The remaining notes are on the crystal's structure and ground state.", "The crystal's relaxation began in space group C2/m with 13 atoms in the primitive cell, and didn't keep that symmetry."]}}